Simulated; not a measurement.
{"formula": "In", "space_group": "Cmce", "property": "Bader charges", "method": {"name": "r²SCAN, with Bader's analysis of the density", "program": "our DFT code", "known_error": "In our tests on over 100 crystals, our DFT code's and VASP's mean charges of an element differed by 0.01 e in the median, and by about 0.3 e at most, in perchlorates, where our DFT code's match a calculation with all the electrons."}, "notes": ["A Bader charge is not an oxidation state: in a salt it's usually smaller, and in an alloy it also counts how the atoms share the space.", "Our own script averages the atoms' charges, and gives any maximum of the density on a bond between two like atoms of a non-metal or metalloid to those atoms.", "Electrons between the atoms, as in an electride, count as an atom's unless the density has a maximum there."], "values": {"mean_charges_e": {"In": 0.0}, "mean_basin_volumes_Å3": {"In": 28.9}}, "structure": {"cell": {"a": 5.137, "b": 8.716, "c": 5.159}, "sites": [["In", "8f", 0, 0.1563, 0.0846]], "relaxed_in": "r²SCAN", "starting_structure": "a calculated one from the Open Quantum Materials Database"}, "ground_state": {"method": "r²SCAN", "program": "our DFT code", "energy_above_hull_meV_per_atom": 0, "magnetic_order": "none"}, "run_times": {"this_property": ["Our DFT code, r²SCAN single point with Bader charges (4 atoms, 1,792 k-points): 28 s on 4 vCPUs (Intel Xeon)."]}}